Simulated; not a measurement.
{"formula": "PtCu6Zn2", "space_group": "C2/m", "property": "electric field gradients and quadrupole couplings", "method": {"name": "r²SCAN", "program": "dft", "known_error": "These runs use's own PAW data, which differ from the ground state's."}, "notes": ["The gradients are for atoms at rest. Vzz is the tensor's principal value of largest size. A coupling is the size of eQVzz/h, for the isotope's tabulated quadrupole moment Q (Stone, IAEA, INDC(NDS)-0833, 2021). A site's number counts its element's sites in the structure's order.", "Spin–orbit coupling is left out, which can move the gradients at and beside Pt. In our tests it moved some heavy elements' by next to nothing, and Bi's in Bi₂Se₃ by over half.", "We haven't compared a gradient at Pt with measurement, so the known error doesn't cover it."], "caution": "Some of these results are doubtful; see the notes after them.", "values": {"sites": {"Pt": {"Vzz_1e21_V_per_m2": -6.85, "asymmetry": 0.77, "Vzz_axis": "at 49° to its shortest bond (to Cu)"}, "Cu1": {"Vzz_1e21_V_per_m2": -2.08, "asymmetry": 0.21, "isotope": "63Cu", "quadrupole_coupling_size_MHz": 11.1, "highest_NQR_line_MHz": 5.58}, "Cu2": {"Vzz_1e21_V_per_m2": 1.36, "asymmetry": 0.32, "isotope": "63Cu", "quadrupole_coupling_size_MHz": 7.21, "highest_NQR_line_MHz": 3.67}, "Cu3": {"Vzz_1e21_V_per_m2": 1.57, "asymmetry": 0.47, "isotope": "63Cu", "quadrupole_coupling_size_MHz": 8.36, "highest_NQR_line_MHz": 4.33}, "Zn": {"Vzz_1e21_V_per_m2": 2.23, "asymmetry": 0.11, "isotope": "67Zn", "quadrupole_coupling_size_MHz": 6.58, "highest_NQR_line_MHz": 1.97}}}, "structure": {"cell": {"a": 8.213, "b": 3.693, "c": 7.758, "beta": 109.16}, "sites": [["Pt", "2a", 0, 0, 0], ["Cu", "4i", 0.0021, 0, 0.3418], ["Cu", "4i", 0.3345, 0, 0.4468], ["Cu", "4i", 0.336, 0, 0.1198], ["Zn", "4i", 0.3284, 0, 0.773]], "relaxed_in": "r²SCAN", "starting_structure": "a calculated one from the Alexandria database"}, "ground_state": {"method": "r²SCAN", "program": "dft", "energy_above_hull_meV_per_atom": 27, "magnetic_order": "none"}, "notes_on_the_results": {"notes": ["By Löwdin's projections in the DFT code, Pt's d orbitals hold 9.34 electrons, and dxy + dx²−y² − (dxz + dyz)/2 − dz² is −0.02, with z along the axis of Vzz. These counts move charge from anions to cations, so they compare only between sites with like neighbours, and to about 0.03 electron. A positive imbalance makes Vzz more positive, but uneven p orbitals, which aren't counted, often outweigh it.", "The gradient at Pt is what is left of large parts that cancel.", "At Cu1, Cu2, Cu3 and Zn, a coarser mesh of k-points may change the gradient by up to a quarter, or by 0.04 × 10²¹ V/m² where it is small."]}, "run_times": {"this_property": ["r²SCAN single point with electric field gradients (9 atoms, 3,888 k-points): 78 s on 16 vCPUs (Intel Xeon).", "r²SCAN single point with electric field gradients on a coarser k-mesh as a check (9 atoms, 1,728 k-points): 2.0 min on 4 vCPUs (Intel Xeon).", "r²SCAN single point (9 atoms, 882 k-points): 22 s on 16 vCPUs (AMD EPYC).", "Together these used 35 vCPU-minutes."]}}